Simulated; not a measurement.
{"formula": "Sc6In2C", "space_group": "Fm-3m", "property": "relaxed structure and formation energy", "method": {"name": "r²SCAN", "program": "dft", "known_error": "On alloys and other crystals with few anions or none in our tests, it missed measured formation enthalpies by 0.05 eV per atom and volumes by 1.5% on average. Its competing phases and elements may have used any of our builds. Put on one zero, their energies agreed within 0.13 meV per atom in nine of ten, but about one magnetic run in fifty ended in another state."}, "notes": ["A learned potential took the relaxation's first steps, and DFT finished it. No distortion of lower symmetry was looked for, except any that an order of spins or orbitals brings, so the crystal may be unstable against one.", "The hull is built from a list of measured and predicted phases of these elements, in the same method. Most of those were relaxed by a learned potential and then loosely by DFT, which in a few left the potential's cell as it was.", "In our tests the cohesive energies of 22 transition metals missed by 0.4 eV per atom on average, and a compound carries its elements' errors in proportion.", "The states at the Fermi level are averaged over about 0.1 eV.", "Our list of phases has no other structure of this formula, so none was compared."], "caution": "Some of these results are doubtful; see the notes after them.", "values": {"formation_energy_eV_per_atom": -0.607, "energy_above_hull_meV_per_atom": 13, "cohesive_energy_eV_per_atom": 4.67, "band_gap_eV": 0.0, "states_at_fermi_level_per_eV_per_atom": 0.62, "unenhanced_sommerfeld_coefficient_mJ_per_K2_per_mol_of_atoms": 1.47, "density_g_per_cm3": 4.53, "volume_Å3_per_atom": 20.83, "magnetic_order": "ferromagnetic", "kind_of_order_is_decided_in_this_method": true, "net_moment_μB_per_formula_unit": 1.36, "dimensions_of_bonding": 3, "is_polar": false, "nearest_neighbours_Å": {"Sc–C": 2.22, "Sc–In": 3.21}, "neighbours": {"Sc": "1 C at 2.22 Å, 8 Sc (4 at 3.15 and 4 at 3.28 Å) and 4 In at 3.21 Å", "In": "12 Sc at 3.21 Å [cuboctahedron]", "C": "6 Sc at 2.22 Å [CSc₆ octahedron]"}, "lowest_mixture_of_other_formulas": [{"formula": "Sc3InC", "space_group": "Pm-3m", "share_of_atoms": 0.556, "formation_energy_eV_per_atom": -0.812, "structure_is_from": "the Materials Project"}, {"formula": "Sc3In", "space_group": "P6_3/mmc", "share_of_atoms": 0.444, "formation_energy_eV_per_atom": -0.382, "structure_is_from": "the Materials Project"}], "energy_above_that_mixture_meV_per_atom": 13}, "structure": {"cell": {"a": 9.085}, "sites": [["Sc", "24e", 0.2448, 0, 0], ["In", "8c", 0.25, 0.25, 0.25], ["C", "4a", 0, 0, 0]], "relaxed_in": "r²SCAN", "before_relaxation": {"source": "a calculated one from the Alexandria database", "space_group": "Fm-3m", "cell": {"a": 9.11}, "sites": [["Sc", "24e", 0.2448, 0, 0], ["In", "8c", 0.25, 0.25, 0.25], ["C", "4a", 0, 0, 0]]}}, "notes_on_the_results": {"notes": ["The formation energy is relative to hcp Sc (ferromagnetic in r²SCAN, unlike the real metal; the moments lower that metal by about 40 meV per Sc atom), tetragonal In and graphite.", "The relaxed crystal is itself among the listed phases, one from Alexandria.", "DFT often gives a metal weak moments that the real one lacks, so this one's may not be real."]}, "run_times": {"relaxation_and_ground_state": ["The learned potential PET-MAD, first guess at the structure, which DFT may not use (9 atoms): 12 s on 4 vCPUs (Intel Xeon).", "r²SCAN single point, 7 runs (9 atoms): from 5 s (6×6×6 k-mesh, light settings) to 55 s (6×6×6 k-mesh, spin-polarised, light settings) on 4 vCPUs (AMD EPYC), summing to 2.1 min.", "r²SCAN single point, 3 runs (18 atoms, 108 k-points, spin-polarised, light settings): 10 to 14 s each on 16 vCPUs (AMD EPYC), summing to 35 s.", "r²SCAN relaxation (9 atoms, 6×6×6 k-mesh, 4 steps): 10 s on 4 vCPUs (AMD EPYC).", "r²SCAN single point with band energies (9 atoms, 8×8×8 k-mesh, bands at 51 k-points, spin-polarised): 11 s on 16 vCPUs (AMD EPYC).", "Together these used 22 vCPU-minutes."]}}